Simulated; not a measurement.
{"formula": "BiB3O6", "space_group": "C2", "property": "relaxed structure and ground state", "method": {"name": "RPBE", "program": "dft", "in_general": "The crystal is relaxed with density functional theory in a plane-wave PAW code, using RPBE, a GGA functional, with spin. DFT starts from a learned potential's guess (PET-MAD or PET-OMat) where that lies near the starting structure, and from the starting structure too where the guess goes far. A few collinear magnetic orders are tried wherever a moment survives, and the relaxation keeps the starting symmetry unless such an order lowers it. All this is at 0 K, for perfectly ordered crystals, without zero-point energy, spin–orbit coupling, a Hubbard U or long-range dispersion forces.", "caveats": ["Spin–orbit coupling, which is left out, may narrow this gap. In our tests on 266 insulators with bismuth, pooled over methods from PBE and r²SCAN to hybrids and G₀W₀, it took 0.45 eV off the gap in the median, and up to 1.7."]}, "structure": {"cell": {"a": 6.852, "b": 5.798, "c": 6.821, "beta": 103.86}, "sites": [["Bi", "2a", 0, 0, 0], ["B", "2b", 0, 0.799, 0.5], ["B", "4c", 0.2527, 0.6209, 0.3066], ["O", "4c", 0.0939, 0.9521, 0.6782], ["O", "4c", 0.1572, 0.6513, 0.4563], ["O", "4c", 0.2185, 0.7349, 0.1221]], "relaxed_in": "RPBE", "starting_structure": "a measured one from the Crystallography Open Database", "before_relaxation": {"space_group": "C2", "cell": {"a": 7.116, "b": 4.993, "c": 6.508, "beta": 105.62}, "sites": [["Bi", "2a", 0, 0, 0], ["B", "2b", 0, 0.709, 0.5], ["B", "4c", 0.248, 0.556, 0.306], ["O", "4c", 0.092, 0.885, 0.684], ["O", "4c", 0.146, 0.541, 0.451], ["O", "4c", 0.208, 0.706, 0.124]]}}, "values": {"volume_Å3_per_atom": 13.15, "density_g_per_cm3": 4.26, "formation_energy_eV_per_atom": -2.02, "band_gap_eV": 4.06, "least_direct_gap_eV": 4.2, "magnetic_order": "none"}, "measured": ["Measured at an unlisted temperature: a = 7.116 Å, b = 4.993 Å, c = 6.508 Å and β = 105.62° (Acta Crystallographica C 40, 343, 1984; COD 2018871). The relaxed volume is 18.1% larger. In the measured cell, the relaxed fractional coordinates put every atom within 0.32 Å of its measured place."], "notes_on_the_results": {"notes": ["Relaxed BiB₃O₆: space group C2, 10 atoms in the primitive cell, 13.15 Å³ per atom, 4.26 g/cm³", "Neighbours: Bi has 6 O (2 at 2.17, 2 at 2.45 and 2 at 2.65 Å, the nearest two 90° apart). B1 has 4 O (2 at 1.46 and 2 at 1.52 Å). B2 has 3 O (1 at 1.35, 1 at 1.39 and 1 at 1.42 Å). O1 has 2 B at 1.42 and 1.52 Å (129° apart) and 1 Bi at 2.45 Å. O2 has 2 B at 1.35 and 1.46 Å (138° apart). O3 has 1 B at 1.39 Å and 2 Bi at 2.17 and 2.65 Å.", "Formation energy: −2.020 eV per atom, from rhombohedral Bi (space group R-3m), α-rhombohedral B (space group R-3m) and O₂ molecules.", "Magnetism: no moments survive from a start with parallel spins.", "Band gap (RPBE): 4.06 eV, indirect, from the zone-boundary point k = (1, 0, 0) to the zone-boundary point k = (0, 0, 0.5). The least direct gap is 4.20 eV, at a point near k = (0.96, 0, −0.18). Spin–orbit coupling, which is left out, may narrow this gap. In our tests on 266 insulators with bismuth, pooled over methods from PBE and r²SCAN to hybrids and G₀W₀, it took 0.45 eV off the gap in the median, and up to 1.7. Here k is in the reciprocal axes of the conventional cell."]}, "run_times": {"this_calculation": ["RPBE single point, 2 runs (10 atoms): 9 s (324 k-points) and 11 s (96 k-points, spin-polarised) on 4 vCPUs (AMD EPYC).", "RPBE relaxation, 2 runs (10 atoms): 6 s (75 k-points, 2 steps) and 65 s (96 k-points, 17 steps) on 4 vCPUs (AMD EPYC).", "RPBE single point with band energies, 3 runs (10 atoms, 75 k-points): from 5 s (bands at 30 k-points) to 10 s (bands at 150 k-points) on 4 vCPUs, summing to 23 s.", "Together these used 7.6 vCPU-minutes."]}}